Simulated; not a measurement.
{"formula": "Li4TlBr5", "space_group": "P3m1", "property": "orbital make-up of the electronic states", "method": {"name": "r²SCAN+rVV10, with Löwdin's projections of the states", "program": "our DFT code", "known_error": "In our tests on 61 crystals, our DFT code and VASP agreed within 0.05 eV on a centre and 1 point on a share nine times in ten, but another choice of orbitals often changes a share by 10 to 60% of itself, and typically moves a centre by 0.1 eV, or by 0.3 for an early metal's d and 0.7 for a metal's p."}, "notes": ["Our DFT code projects the states on free atoms' orbitals, made orthogonal by Löwdin's method, and our own script averages over energy, so counts and shares are approximate.", "A shell's centre is the mean energy of the middle 80% of its filled states, over all its element's atoms, and its marks are the means around their 10% and 90% points. Its count includes its share of the bonds, so a formally empty shell has one too.", "Energies are from the valence-band top, and states are counted down to −17 eV. A shell may have gaps between its marks, so its centre is a mean and needn't be a level. Weight in a distant band can pull a mark far out, and the centre too.", "The shares of the highest filled and the lowest empty state are means over any states that are degenerate with them. Those within 0.3 eV can differ, since a flatter band nearby can outweigh that state.", "The rest of the states lies in shells that aren't named, such as most elements' outer s, or in no orbital, as between the atoms. Most metals' empty p shells aren't projected on, so their neighbours' counts and shares take in part of that weight.", "These states are calculated without spin–orbit coupling, which would split Br 4p and Tl 6p.", "The remaining notes are on the crystal's structure and ground state.", "Without spin–orbit coupling, the gap in r²SCAN+rVV10 of a halide of Tl or Pb is typically about 10% too narrow.", "With spin–orbit coupling a gap in r²SCAN+rVV10 is usually too narrow, so it needn't be nearer the real one than the gap without."], "values": {"filled_shells": {"Tl 6s": {"electrons_per_atom": 1.9, "centre_eV": -3.82, "lower_mark_eV": -5.1, "upper_mark_eV": -0.3}, "Tl 6p": {"electrons_per_atom": 0.9, "centre_eV": null, "lower_mark_eV": null, "upper_mark_eV": -1.1}, "Br 4p": {"electrons_per_atom": 5.7, "centre_eV": -1.51, "lower_mark_eV": -2.4, "upper_mark_eV": -0.7}}, "shares_within_0.3_eV_of_the_valence_band_top_percent": {"Br 4p": 80, "Tl 6s": 17, "Tl 6p": 1, "the rest": 1}, "shares_within_0.3_eV_of_the_conduction_band_bottom_percent": {"Tl 6p": 76, "Br 4p": 16, "Tl 6s": 1, "the rest": 7}, "shares_of_the_highest_filled_state_percent": {"Br 4p": 77, "Tl 6s": 21, "Tl 6p": 1, "the rest": 1}, "shares_of_the_lowest_empty_state_percent": {"Tl 6p": 76, "Br 4p": 16, "the rest": 8}}, "structure": {"cell": {"a": 4.16, "c": 36.925}, "sites": [["Li", "1a", 0, 0, 0], ["Li", "1a", 0, 0, 0.1773], ["Li", "1a", 0, 0, 0.3551], ["Li", "1a", 0, 0, 0.5326], ["Li", "1a", 0, 0, 0.7664], ["Li", "1b", "1/3", "2/3", 0.0884], ["Li", "1b", "1/3", "2/3", 0.2662], ["Li", "1b", "1/3", "2/3", 0.444], ["Tl", "1b", "1/3", "2/3", 0.6458], ["Tl", "1b", "1/3", "2/3", 0.8792], ["Br", "1a", 0, 0, 0.1086], ["Br", "1a", 0, 0, 0.2864], ["Br", "1a", 0, 0, 0.4641], ["Br", "1a", 0, 0, 0.6973], ["Br", "1a", 0, 0, 0.9307], ["Br", "1b", "1/3", "2/3", 0.0197], ["Br", "1b", "1/3", "2/3", 0.1975], ["Br", "1b", "1/3", "2/3", 0.3753], ["Br", "1b", "1/3", "2/3", 0.5544], ["Br", "1b", "1/3", "2/3", 0.7878]], "relaxed_in": "r²SCAN+rVV10", "starting_structure": "a calculated one from the Alexandria database"}, "ground_state": {"method": "r²SCAN+rVV10", "program": "our DFT code", "energy_above_hull_meV_per_atom": 60, "magnetic_order": "none"}, "notes_on_the_results": {"notes": ["Part of Tl 6p lies far down, among the s bands, which pull its lower mark down to −13.9 eV, and can pull its centre too, which comes out at −3.51 eV, so neither is given as a value."]}, "run_times": {"this_property": ["Our DFT code, r²SCAN+rVV10 single point with density of states (20 atoms, 147 k-points, 675-point k-mesh for the density of states): 77 s on 16 vCPUs (Intel Xeon)."]}}